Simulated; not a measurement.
{"formula": "CsRb4KSb2", "space_group": "P-6m2", "property": "refractive index and optical absorption", "method": {"name": "r²SCAN+rVV10 by independent particles, moved to HSE06's gap, without excitons, local fields, phonons or spin–orbit coupling", "program": "dft", "known_error": "In our tests on 54 crystals with direct gaps over 1.2 eV, it missed the refractive index measured below the gap by 3% on average, while Abbe numbers were about a quarter too high, and absorption near the edge was often only half the measured."}, "notes": ["If p, d or f levels of Sb form a band edge, spin–orbit coupling mixes them, which can shrink the spread between polarisations."], "caution": "Some of these results are doubtful; see the notes after them.", "structure": {"cell": {"a": 6.336, "c": 11.086}, "sites": [["Cs", "1a", 0, 0, 0], ["Rb", "2h", "1/3", "2/3", 0.3332], ["Rb", "2i", "2/3", "1/3", 0.1651], ["K", "1b", 0, 0, 0.5], ["Sb", "1c", "1/3", "2/3", 0], ["Sb", "1f", "2/3", "1/3", 0.5]], "relaxed_in": "r²SCAN+rVV10", "starting_structure": "a calculated one from the Open Quantum Materials Database"}, "values": {"refractive_index_at_long_wavelengths": 2.57, "electronic_permittivity": 6.62, "refractive_index_at_589_nm": 2.53, "refractive_index_at_589_nm_by_polarisation": {"across c": 2.46, "along c": 2.67}, "birefringence_at_long_wavelengths": 0.159, "birefringence_at_589_nm": 0.211, "abbe_number": null, "onset_of_direct_absorption_at_1_per_μm_eV": 0.83, "onset_above_band_gap_eV": 0.37, "onset_of_direct_absorption_at_10_per_μm_eV": 1.65, "direct_absorption_at_589_nm_per_μm": 14, "efficiency_of_an_ideal_solar_cell_0.5_μm_thick_by_direct_absorption_percent": 10.0}, "ground_state": {"method": "r²SCAN+rVV10", "program": "dft", "energy_above_hull_meV_per_atom": 41, "magnetic_order": "none"}, "notes_on_the_results": {"notes": ["Every transition is moved up by 0.22 eV, which makes the least direct gap 0.75 eV, as in HSE06. The band gap in HSE06 is 0.46 eV, and without phonons nothing is absorbed between the two.", "The transition across r²SCAN+rVV10's least direct gap, at Γ, is allowed: its Kane energy 2|p|²/m is 1.21 eV, as a mean over polarisations (0.00 across c and 3.6 along c).", "Some polarisation reaches 1 per μm at 0.76 eV, and at 1.03 eV all of them do, a spread of 0.27 eV. By axis, it is first reached at 1.03 eV across c and 0.76 eV along c.", "Up to 8 eV, the mean ε₂, smoothed by 0.1 eV, has peaks of 5.9 at 2.4 eV, 7.6 at 3.1 eV and 2.5 at 6.0 eV.", "Light of 589 nm lies above the direct gap, so the index there is the real part of a complex one, which we haven't tested and which can change fast with the wavelength. The mean index doesn't rise from 656 nm to 486, where it is 3.08 and 2.28, so it has no Abbe number.", "Sunlight (AM1.5G) offers 66.8 mA/cm² above the band gap of 0.46 eV, of which a film 500 nm thick on a mirror, with no reflection at its front, absorbs 53.6 by direct transitions. With only the radiative loss of a perfect absorber with that gap, a film's efficiency would be 10.0%.", "Spin–orbit coupling, which is left out, narrows the least direct gap by 0.09 eV, and may move the onsets by as much.", "The onsets share the error of HSE06's gap. In our tests on 27 semiconductors to which it gave under 1 eV, HSE06 missed the measured gap by 0.2 eV on average.", "The remaining notes are on the crystal's structure and ground state.", "In r²SCAN+rVV10, a gap as narrow as this crystal's is often half the real one, or less."]}, "run_times": {"this_property": ["HSE06 single point with band energies, 2 runs (8 atoms, 75 k-points): 51 s (bands at 3 k-points) and 1.7 min (bands at 7 k-points) on 16 vCPUs (Intel Xeon).", "r²SCAN+rVV10 single point with independent-particle optics (8 atoms, 144 k-points, 105 bands, k·p interpolation between the k-points): 67 s on 4 vCPUs (Intel Xeon).", "r²SCAN+rVV10 single point with independent-particle optics (8 atoms, 144 k-points, 1 k-point for the optics, 16 empty bands): 42 s on 4 vCPUs (Intel Xeon).", "Together these used 48 vCPU-minutes."]}}